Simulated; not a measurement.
{"formula": "Ba2SiO4", "space_group": "Pnma", "property": "the gap in a hybrid whose exact exchange follows the crystal's screening at every distance", "method": {"name": "a range-separated dielectric-dependent hybrid, starting from the crystal as relaxed in r²SCAN", "program": "dft", "run_in": "DD-RSH-CAM with spin–orbit coupling", "in_general": "DD-RSH-CAM (Chen et al., 2018, Phys. Rev. Materials 2, 073803) has full exact exchange at short range, and at long range a share 1/ε∞, by r²SCAN. Elements beyond Ni bring spin–orbit coupling, except beside some lanthanides. Zero-point motion is omitted. On 37 semiconductors without O or Cu, at measured cells, its mean error was 0.16 eV, and plain HSE06's 0.22. Many oxides' gaps are 0.5 to 1 eV too wide. The DFT code gives the permittivity, the screening and the levels. Our own scripts fit the range, and find the band edges, taking levels between the k-mesh's points from a like hybrid of shorter range."}, "notes": ["The DFT code calculated the crystal as relaxed in r²SCAN, with no atom moved, and made its orbitals self-consistent in the dielectric-dependent hybrid DD-RSH-CAM. Here its share of exact exchange falls from 100% at short range to 29.9% at long range, and the rest is PBE's. The share is half way down when two electrons are 0.34 Å apart."], "structure": {"cell": {"a": 7.521, "b": 5.802, "c": 10.257}, "sites": [["Ba", "4c", 0.0086, 0.25, 0.1943], ["Ba", "4c", 0.3389, 0.25, 0.9155], ["Si", "4c", 0.272, 0.25, 0.5794], ["O", "4c", 0.194, 0.25, 0.4291], ["O", "4c", 0.4886, 0.25, 0.584], ["O", "8d", 0.1929, 0.0189, 0.6499]], "relaxed_in": "r²SCAN", "starting_structure": "a calculated one from the Materials Project"}, "values": {"band_gap_by_DD-RSH-CAM_in_eV": 8.17, "excess_of_the_least_direct_gap_over_the_band_gap_by_DD-RSH-CAM_in_eV": 0, "electronic_permittivity_by_r²SCAN": 3.35, "inverse_range_of_the_screening_in_Å⁻¹": 1.39}, "notes_on_the_results": {"notes": ["The share at long range is the inverse of the electronic permittivity, which by perturbation theory in r²SCAN is 3.35, the mean of the principal values 3.31, 3.31 and 3.42.", "The inverse range, μ = 1.39 Å⁻¹, is fitted to the screening, as calculated at 1872 wavevectors in the random-phase approximation on r²SCAN's bands.", "Band gap in DD-RSH-CAM, with spin–orbit coupling: 8.17 eV, direct, at Γ. Without the coupling the band gap is 8.18 eV. The change that the coupling makes was found on a coarser k-mesh."]}, "run_times": {"this_calculation": ["r²SCAN DFPT permittivity and Born charges with their ground state (28 atoms, 24 k-points, 32-point k-mesh for the field's response in a reduced basis): 4.6 min on 16 vCPUs (AMD EPYC).", "RPA@r²SCAN dielectric matrix at one q-point with its ground state (28 atoms, 2 k-points, 1,867 empty bands, 150 eV screening cutoff): 67 s on 16 vCPUs (AMD EPYC).", "DD-RSH-CAM single point, 2 runs (28 atoms): 67 s (18 k-points) and 2.0 min (12 k-points) on 16 vCPUs.", "DD-RSH-CAM's screened stand-in single point with band energies, 2 runs (28 atoms, bands at 7 k-points): 2.4 min (12 k-points) and 2.8 min (18 k-points) on 16 vCPUs (AMD EPYC).", "r²SCAN+SOC single point with band energies (28 atoms, 18 k-points, with a search for the band edges over many further k-points): 21 min on 16 vCPUs (Intel Xeon).", "DD-RSH-CAM+SOC single point (28 atoms, 12 k-points): 32 min on 16 vCPUs (Intel Xeon).", "Together these used 18 vCPU-hours."]}}